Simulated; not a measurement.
{"formula": "AgCuF3", "space_group": "P6_3/mmc", "property": "magnetic ground state among collinear orders", "method": {"name": "r²SCAN+U (U = 3 eV on Cu)", "program": "dft", "known_error": "It can choose the wrong order, or give one to a crystal that really has none, and on three antiferromagnets of divalent Cu in our tests, r²SCAN with a U made the strongest coupling 1.3 to 1.9 times the measured one. Its competing phases and elements may have used any of our builds. Put on one zero, their energies agreed within 0.13 meV per atom in nine of ten, but about one magnetic run in fifty ended in another state."}, "notes": ["The moments are spins alone, and a site's is that within a sphere whose radius is about 0.4 of its atom's shortest bond.", "A label such as F2 counts that element's sites, in the structure's order.", "In our tests on five chlorides and bromides, the gap in r²SCAN with a U was up to 1.5 eV too narrow. We have tested no fluoride, whose gap may be several eV too narrow.", "The nearest spins form triangles, whose three spins can't all be opposed. So a non-collinear order, which this search leaves out, may be lower.", "Where Cu is beyond divalent, the gap and the moments can be false: r²SCAN with a U gave both to LaCuO₃, whose films are paramagnetic metals (Wang et al., arXiv:2504.07369, 2025)."], "caution": "Some of these results are doubtful; see the notes after them.", "structure": {"cell": {"a": 3.566, "c": 12.681}, "sites": [["Ag", "2a", 0, 0, 0], ["Cu", "2c", "1/3", "2/3", 0.25], ["F", "2b", 0, 0, 0.25], ["F", "4f", "1/3", "2/3", 0.104]], "relaxed_in": "r²SCAN+U (U = 3 eV on Cu)", "starting_structure": "a calculated one from the Alexandria database"}, "values": {"magnetic_order": "antiferromagnetic", "kind_of_order_is_decided_in_this_method": true, "net_moment_μB_per_formula_unit": 0.0, "site_moments_μB": {"Cu": [0.76, -0.76], "F2": [0.05, -0.05]}, "list_of_orders": [{"order": "spins opposed in 2/3 of the Cu–Cu pairs at 3.57 Å, 1/3 at 6.18 Å and 1/3 at 6.67 Å", "energy_meV_per_magnetic_atom": -8.7}, {"order": "the ground state's order (spins opposed in 2/3 of the Cu–Cu pairs at 3.57 Å, 2/3 at 6.18 Å and 1/3 at 6.67 Å)", "energy_meV_per_magnetic_atom": -8.6}, {"order": "spins opposed in 2/3 of the Cu–Cu pairs at 3.57 Å, 2/3 at 6.18 Å and half at 6.67 Å", "energy_meV_per_magnetic_atom": -8.5}, {"order": "spins opposed in 2/3 of the Cu–Cu pairs at 3.57 Å, 2/3 at 6.18 Å and 2/3 at 6.67 Å", "energy_meV_per_magnetic_atom": -8.3}, {"order": "parallel spins", "energy_meV_per_magnetic_atom": 0}]}, "ground_state": {"method": "r²SCAN+U", "program": "dft", "energy_above_hull_meV_per_atom": 53}, "notes_on_the_results": {"notes": ["By their coarse meshes of k-points, the list's energies can be several meV off.", "Another structure of this formula, one from the Materials Project in space group P-1, lies 53 meV per atom below the crystal.", "Spins are opposed in 2/3 of the Cu–Cu pairs at 3.57 Å. The spins form (100) layers 1.0 to 2.1 Å apart, two up and two down.", "This is the lowest state found from eight collinear starts. The list's distances and energies, per Cu, are from rougher runs with fewer k-points, on the structure relaxed from parallel spins. With the full k-points, and relaxed only where that promised a gain, this state lies 8.6 meV per Cu below parallel spins. Relaxing this order promised next to no gain, so its structure is the one to which the parallel start relaxed. The list leaves out further states, from −0.3 up.", "The electrons with a U may settle in several states, and this is the lowest that a search found in this cell."]}}